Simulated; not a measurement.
{"formula": "TlCr3O8", "space_group": "C2/m", "property": "magnetic ground state among collinear orders", "method": {"name": "r²SCAN+U (U = 1 eV on Cr)", "program": "dft", "known_error": "On oxides and halides with a U in our tests, it told rightly whether a magnet has a net moment or is an antiferromagnet in 158 of 184, missed measured ordered moments by 0.3 μB on average, and gave an order to 10 of 11 that really have none. Its competing phases and elements may have used any of our builds. Put on one zero, their energies agreed within 0.13 meV per atom in nine of ten, but about one magnetic run in fifty ended in another state."}, "notes": ["The moments are spins alone, and a site's is that within a sphere whose radius is about 0.4 of its atom's shortest bond.", "A label such as Cr1 counts that element's sites, in the structure's order.", "The values with spin–orbit coupling rest on a further run, with no atom moved and the spins started along c. All the others leave it out.", "In our tests on oxides, the gap in r²SCAN with a U missed measured ones by 0.5 eV on average, and was about as often too wide as too narrow."], "caution": "Some of these results are doubtful; see the notes after them.", "values": {"magnetic_order": "antiferromagnetic", "kind_of_order_is_decided_in_this_method": true, "net_moment_μB_per_formula_unit": 0.0, "site_moments_μB": {"Cr1": [2.3, -2.3], "Cr2": [0.05, -0.05], "O1": [0.03, -0.03]}, "with_spin_orbit": {"sizes_of_spin_moments_μB": {"Cr": {"from": 0.05, "to": 2.3}}}, "without_it_on_the_same_k_points": {"sizes_of_spin_moments_μB": {"Cr": {"from": 0.05, "to": 2.3}}}, "list_of_orders": [{"order": "the ground state's order (spins opposed in half of the Cr1–Cr1 pairs at 5.10 Å and none at 7.80 Å)", "energy_meV_per_magnetic_atom": -5.8}, {"order": "spins opposed in half of the Cr1–Cr1 pairs at 5.10 Å and all at 7.80 Å", "energy_meV_per_magnetic_atom": -5.7}, {"order": "parallel spins", "energy_meV_per_magnetic_atom": 0}, {"order": "spins opposed in none of the Cr1–Cr1 pairs at 5.10 Å and all at 7.80 Å", "energy_meV_per_magnetic_atom": 0.2}, {"order": "spins opposed in all of the Cr1–Cr1 pairs at 5.10 Å and none at 7.80 Å", "energy_meV_per_magnetic_atom": 7.9}]}, "structure": {"cell": {"a": 8.621, "b": 5.455, "c": 7.803, "beta": 95.6}, "sites": [["Tl", "2a", 0, 0, 0], ["Cr", "2c", 0, 0, 0.5], ["Cr", "4i", 0.3749, 0, 0.7005], ["O", "4i", 0.2243, 0, 0.5558], ["O", "4i", 0.3235, 0, 0.892], ["O", "8j", 0.0182, 0.249, 0.3228]], "relaxed_in": "r²SCAN+U (U = 1 eV on Cr)", "starting_structure": "a calculated one from the Materials Project"}, "ground_state": {"method": "r²SCAN+U", "program": "dft", "energy_above_hull_meV_per_atom": 0}, "notes_on_the_results": {"notes": ["By their coarse meshes of k-points, the list's energies can be several meV off.", "Spins are opposed in half of the Cr1–Cr1 pairs at 5.10 Å and in all at 5.46 Å. The spins form alternating (110) layers, 4.6 Å apart.", "This is the lowest state found from seven collinear starts. The list's distances and energies, per magnetic atom, are from rougher runs with fewer k-points, on the structure relaxed from parallel spins. With the two compared states relaxed and with the full k-points, this state lies 6.1 meV per magnetic atom below parallel spins. The list leaves out further states, from +8.1 up. The atoms that count as magnetic here are 1/3 of the Cr."]}}